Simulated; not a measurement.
{"formula": "YIr3P2", "space_group": "C2/m", "property": "optical response and colour of a metal", "method": {"name": "r²SCAN", "program": "dft", "known_error": "In our tests on 21 metals, its reflectance near 633 nm missed the measured one by 4 percentage points in the median, but by 19 to 28 in copper, TiN and AuAl₂, and in an earlier test by 38 in VN."}, "notes": ["The spectrum is that of independent particles, without local fields or spin–orbit coupling. The free electrons' damping isn't calculated, but taken as 0.1 eV. The transitions between bands are smeared by 0.1 eV, and their lifetimes, which would smooth peaks and dips, are left out.", "A reflectance is a flat surface's at normal incidence, and the colour is that of its mirror reflection in daylight. They and ε are means over polarisations. The film is free-standing and has that mean ε, and the sunlight is AM1.5G. The sphere is far smaller than the wavelength, and a value for a range is a mean over photon energy.", "The lowest plasmon is taken as the first energy at which ε₁ rises through zero with an ε₂ under 2, or under 5 if that zero is sharp. The strongest peak of energy loss can lie far higher. Over 8 eV ε₁ often grazes zero, so the plasmon can be many eV wide, and another zero could have counted. Its energy hasn't been tested against measurement."], "structure": {"cell": {"a": 15.784, "b": 3.869, "c": 9.68, "beta": 107.29}, "sites": [["Y", "2a", 0, 0, 0], ["Y", "4i", 0.1518, 0, 0.6899], ["Ir", "2d", 0, 0.5, 0.5], ["Ir", "4i", 0.0411, 0, 0.3195], ["Ir", "4i", 0.2263, 0, 0.3951], ["Ir", "4i", 0.3257, 0, 0.0558], ["Ir", "4i", 0.3674, 0, 0.7914], ["P", "4i", 0.2028, 0, 0.137], ["P", "4i", 0.3641, 0, 0.5491], ["P", "4i", 0.4606, 0, 0.2218]], "relaxed_in": "r²SCAN", "starting_structure": "a calculated one from the Alexandria database"}, "values": {"unscreened_plasma_energy_of_free_electrons_eV": 2.25, "least_unscreened_plasma_energy_over_polarisations_eV": 1.35, "polarisation_of_plasmon_and_onset": "in the direction in which the crystal conducts best", "lowest_plasmon_eV": 21.07, "interband_onset_eV": null, "reflectance_percent": {"450 nm": 47, "550 nm": 48, "633 nm": 46, "650 nm": 47}, "permittivity_at_633_nm": {"ε1": 13, "ε2": 18}, "interband_ε2": {"0.5 eV": 24, "0.75 eV": 17, "1 eV": 16, "1.25 eV": 18, "1.5 eV": 19, "2 eV": 18, "3 eV": 16, "5 eV": 11}, "colour_CIELAB": {"L*": 74, "a*": -2, "b*": 0, "C*": 2}, "sunlight_absorbed_by_an_opaque_piece_percent": 52, "daylight_through_a_10_nm_film_percent": 22, "width_of_hyperbolic_range_eV": 0.0, "absorption_of_a_small_sphere_in_water_um2_per_um3": {"400 to 700 nm": 9.7, "700 to 1350 nm": 3.7}, "mean_interband_ε2_from_800_to_2500_nm": 18}, "ground_state": {"method": "r²SCAN", "program": "dft", "energy_above_hull_meV_per_atom": 20, "magnetic_order": "none"}, "notes_on_the_results": {"notes": ["The free electrons' plasma energy is 2.25 eV (2.7 along b, 2.5 nearly perpendicular to the bc plane and 1.3 at 6° from c). The plasmon is given for light polarised in the direction in which the crystal conducts best. That polarisation's ε₁ first rises through zero at 0.47 eV, but with an ε₂ of 27 that is too damped to count as a plasmon. The lowest zero that is sharp, or has little loss, is the plasmon at 21.07 eV.", "Up to 8 eV, the mean ε₂ of the transitions between bands has a local peak of 20 at 2.4 eV. For light polarised in the direction in which the crystal conducts best, the ε₂ of the transitions between bands is already over 1 at 0.3 eV, the lowest energy that is looked at, so no onset is given. A clear window, in which it stays under 1 just above the plasmon, is looked for only where the plasmon lies under 5 eV.", "At 633 nm, by axis, ε is 10 + 13i along b, 12 + 23i at 6° from a and 16 + 19i nearly perpendicular to the ab plane. Depending on the polarisation, the reflectance runs from 41 to 52%, a contrast of 11 points.", "The absorption of a small sphere of it in water has no strong, clear peak between 0.5 and 5 eV, but rises to 40 μm² per μm³ by 5 eV. The sphere's plasmon needs ε₁ near −3.5 and a small ε₂.", "From 6.95 eV to 8 eV, the highest that is looked at, ε₁ is negative for one polarisation and positive for another, and that is the widest of several such stretches. But to count as hyperbolic it has to be larger in size than ε₂ in both, and no such range is 0.05 eV wide. Within that stretch it comes nearest at 7.81 eV, where ε is −0.53 + 7.8i nearly perpendicular to the bc plane and 0.56 + 8.4i along b.", "The remaining notes are on the crystal's structure and ground state.", "Another structure of this formula, one built by analogy with a form of YCo₃P₂, in space group Pmmn, lies 8 meV per atom below the crystal."]}, "run_times": {"this_property": ["r²SCAN single point with independent-particle optics (18 atoms, 240 k-points, 254 bands, k·p interpolation between the k-points): 1.7 min on 16 vCPUs (AMD EPYC)."]}}